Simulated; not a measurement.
{"formula": "Y7Rh3", "space_group": "P6_3mc", "property": "plasma frequency and Fermi velocity", "method": {"name": "r²SCAN", "program": "The DFT code and BoltzTraP2 26.3.1", "known_error": "In our tests on 28 metals, its plasma frequencies missed the measured ones by 13% in the median and were mostly too high, most of all in the magnets Fe and FeSn, at 1.7 and 2.6 times the measured."}, "notes": ["BoltzTraP2 interpolated the bands from 264 irreducible k-points. The sums over the Fermi surface are at 300 K, without spin–orbit coupling. The plasma frequency is Drude's, unscreened. All electrons are taken to have one mean free path λ, which isn't calculated. Correlations that make electrons heavier are left out.", "These are the figures of the magnetic order that is given, and can change much with that order.", "The remaining notes are on the crystal's structure and ground state.", "A real form can lie above another if it is made at high pressure or temperature. DFT can also misrank two forms, as r²SCAN puts rutile above anatase, and hcp Co above bcc."], "caution": "The crystal's structure or ground state is in some doubt; see the notes after the results.", "values": {"plasma_frequency_eV": 1.15, "rms_fermi_velocity_1e5_m_per_s": 1.58, "resistivity_times_mean_free_path_1e-16_ohm_m2": 63.1, "lowest_plasma_frequency_eV": 1.08, "highest_plasma_frequency_eV": 1.27, "resistivity_times_mean_free_path_along_best_axis_1e-16_ohm_m2": 51.3, "resistivity_times_mean_free_path_along_worst_axis_1e-16_ohm_m2": 71.3, "spin_polarisation_of_current_percent": -13}, "structure": {"cell": {"a": 9.823, "c": 6.229}, "sites": [["Y", "2b", "1/3", "2/3", 0], ["Y", "6c", 0.1246, 0.8754, 0.2037], ["Y", "6c", 0.4582, 0.5418, 0.5208], ["Rh", "6c", 0.1892, 0.8108, 0.7798]], "relaxed_in": "r²SCAN", "starting_structure": "a calculated one from the Materials Project"}, "ground_state": {"method": "r²SCAN", "program": "dft", "energy_above_hull_meV_per_atom": 6, "magnetic_order": "ferromagnetic"}, "notes_on_the_results": {"notes": ["The plasma frequency is 1.08 eV in the ab plane and 1.27 along c, with a root mean square of 1.15.", "The resistivity times λ is 71.3 × 10⁻¹⁶ Ω m² in the ab plane and 51.3 along c, with a harmonic mean of 63.1.", "The mean plasma frequency is 0.76 eV for the majority spin and 0.87 eV for the minority spin, which add in squares. In these sums the two spins have 0.27 and 0.26 states per eV and atom, with root-mean-square velocities of 1.44 and 1.70 × 10⁵ m/s. With one relaxation time, the current's spin polarisation is 13%, in favour of the minority spin.", "The remaining notes are on the crystal's structure and ground state.", "The crystal lies 6 meV per atom above another structure of this formula, one built by analogy with a form of Pr₇Ru₃, in space group Pnma.", "DFT often gives a metal weak moments that the real one lacks, so this one's may not be real."]}, "run_times": {"this_property": ["r²SCAN single point with band energies, 7 runs (20 atoms, 200 k-points, spin-polarised): from 86 s (bands at 25 k-points) to 4.4 min (bands at 320 k-points) on 16 vCPUs (AMD EPYC), summing to 22 min.", "BoltzTraP2, band interpolation and Boltzmann transport, 4 runs (20 atoms): from 5 s (27 bands, 25 irreducible k-points) to 10 s (28 bands, 264 irreducible k-points) on 4 vCPUs, summing to 28 s.", "Together these used 5.9 vCPU-hours."]}}